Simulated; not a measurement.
{"formula": "Ba3Sr6Zn", "space_group": "P-3m1", "property": "magnetic moments under pressure", "method": {"name": "r²SCAN, from cells of slightly less and more volume with the shape and atoms relaxed, at 0 K", "program": "dft", "known_error": "In our tests of r²SCAN on three strongly magnetic metals, the net moment's fall with pressure was within 12% of the measured one in two of them, but three times too small in YFe₂, and in 29 crystals whose d ln m/d ln V was 1 or more, another meta-GGA found no magnetic order in half, and typically differed by a factor of two in the rest."}, "notes": ["The remaining notes are on the crystal's structure and ground state.", "r²SCAN can give a metal moments that are too large, or that the real one lacks, and can choose the wrong order."], "caution": "The crystal's structure or ground state is in some doubt; see the notes after the results.", "values": {"log_moment_slope_with_log_volume": 0.16, "hydrostatic_bulk_modulus_GPa": 11.2}, "structure": {"cell": {"a": 4.444, "c": 33.001}, "sites": [["Ba", "1a", 0, 0, 0], ["Ba", "2c", 0, 0, 0.3266], ["Sr", "2d", "1/3", "2/3", 0.1107], ["Sr", "2d", "1/3", "2/3", 0.441], ["Sr", "2d", "1/3", "2/3", 0.783], ["Zn", "1b", 0, 0, 0.5]], "relaxed_in": "r²SCAN", "starting_structure": "a calculated one from the Alexandria database"}, "ground_state": {"method": "r²SCAN", "program": "dft", "energy_above_hull_meV_per_atom": 30, "magnetic_order": "antiferromagnetic", "kind_of_order_is_decided_in_this_method": false}, "notes_on_the_results": {"notes": ["With 2% less and more volume (steps of 0.02 in ln V), and the shape and atoms relaxed, in the same magnetic order, the pressure changes by +0.23 and −0.22 GPa, which is a bulk modulus of 11.2 GPa. Each 1% of volume changes a by 0.36% and c by 0.28%.", "The integral of the spin density's size, which is 0.57 μB per atom, changes by −0.40% when squeezed and by +0.23% when stretched, so d ln m/d ln V is 0.16.", "The remaining notes are on the crystal's structure and ground state.", "The magnetic order is undecided, since the lowest states are too close to rank with confidence."]}, "run_times": {"this_property": ["r²SCAN relaxation in a fixed cell, 5 runs (20 atoms, 121 k-points, spin-polarised): from 67 s (2 steps) to 4.8 min (3 steps) on 16 vCPUs, summing to 13 min."]}}